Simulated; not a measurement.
{"formula": "Ba2TiO4", "space_group": "P2_1/c", "property": "core-level shift in X-ray photoemission", "of": {"line": "Ba 3d", "reference": "barium, in space group 229"}, "method": {"name": "r²SCAN without spin–orbit coupling, with a core electron taken out of one atom in a supercell of 56 atoms, and the valence electrons relaxed (ΔSCF). Our own script subtracts the reference crystal's result", "program": "VASP 6.6.1, with our DFT code and pydefect 0.10.1 for a charged supercell's images", "known_error": "In our tests on 16 lines of oxides with a gap, 11 shifts were 0.4 to 1.5 eV above the measured ones, by 1.1 on average, and the others, which were Ti's and those of the narrow-gap Bi₂O₂Se, were up to 0.8 below them."}, "notes": ["The hole leaves the supercell charged. The screening part includes a correction of +0.56 eV for its periodic images, with the electrons' permittivity of 3.5 to 3.7 that our DFT code gives in r²SCAN.", "Counted from the valence band's top, as the known error's measurements of such crystals are too, a shift tells as much of that top as of the atom's charge. Counted from the Fermi level, as most spectra are, the line would lie higher by up to that top's real distance from the conduction band. The top is r²SCAN's, whose error differs between kinds of state, so a small shift between two crystals with unlike tops may be the functional's.", "The sites of Ba are numbered as the structure lists them, and a value without a site is the mean over its atoms.", "A positive shift is a higher binding energy than the reference's. The initial-state part is from the level's depth in the ground state, and the screening part is positive where the hole is screened less well than in the reference. Satellites, vibrations and surfaces are left out.", "The level's depth is from the crystal's own cell, and the screening part from two runs of the supercell with the same settings, with the hole and without. There the hole's atom is a species of its own, and the others may have softer PAW files.", "The reference was calculated at its measured structure.", "The remaining notes are on the crystal's structure and ground state.", "In a wide-gap oxide of Ti, V, Nb, Ta, Mo or W, the gap in r²SCAN is typically 0 to 15% below the measured edge of absorption, by our tests."], "structure": {"cell": {"a": 6.148, "b": 7.682, "c": 11.873, "beta": 117.45}, "sites": [["Ba", "4e", 0.0251, -0.0011, 0.3007], ["Ba", "4e", 0.3069, 0.1594, 0.0743], ["Ti", "4e", 0.3434, 0.72, 0.0828], ["O", "4e", 0.1424, 0.6755, 0.6375], ["O", "4e", 0.2591, 0.6813, 0.4281], ["O", "4e", 0.2791, 0.0091, 0.5655], ["O", "4e", 0.3336, 0.2397, 0.8116]], "relaxed_in": "r²SCAN", "starting_structure": "a measured one from the Crystallography Open Database"}, "values": {"binding_energy_from_the_valence_band_top_eV": 777.99, "binding_energy_shift_eV": -2.51, "initial_state_part_eV": -4.45, "screening_part_eV": 1.94, "binding_energy_from_the_valence_band_top_by_site_eV": {"Ba1": 777.7, "Ba2": 778.28}, "binding_energy_shift_by_site_eV": {"Ba1": -2.8, "Ba2": -2.22}, "initial_state_part_by_site_eV": {"Ba1": -4.77, "Ba2": -4.14}, "screening_part_by_site_eV": {"Ba1": 1.97, "Ba2": 1.92}, "counted_from": "the valence band's top", "reference_counted_from": "the Fermi level"}, "ground_state": {"method": "r²SCAN", "program": "our DFT code", "energy_above_hull_meV_per_atom": 0, "magnetic_order": "none"}, "run_times": {"this_property": ["Our DFT code, r²SCAN DFPT permittivity and Born charges with their ground state (28 atoms, 24 k-points, further k-points of its own for the field's response): 57 s on 16 vCPUs (AMD EPYC).", "pydefect, image-charge correction: 2 s on 4 vCPUs (AMD EPYC).", "Its runs, timed or not, include those on its reference."]}}